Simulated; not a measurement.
{"formula": "Cu2Cr3SnS8", "space_group": "R-3m", "property": "lattice thermal conductivity", "of": {"temperature_K": 600}, "method": {"name": "the phonons' Boltzmann equation with three-phonon, four-phonon and isotope scattering but none by electrons or spins, and wave-like tunnelling between branches, on forces from r²SCAN", "program": "The DFT code, phono3py 4.13 and FourPhonon 1.3, with our own scripts for the force constants", "known_error": "In our test on six metals, against the lattice's part in published calculations that have the electrons' scattering, three came within 15% and three were about 2 to 4 times too high, and four carbides and nitrides that we checked for their high values were 4 to 9 times too high."}, "notes": ["The crystal is taken as perfectly ordered, and any mixing of its elements on one kind of site, as in a solid solution, would usually lower the conductivity, and greatly if their masses differ widely.", "The conductivity is a mean over directions, for the perfect lattice as it is at 0 K, whether or not that survives to this temperature.", "The force constants were fitted to the forces in 46 randomly displaced supercells, without the long-range forces of Born charges, which need a gap.", "The forces are those of the antiferromagnetic state that was calculated, at 0 K. Heat that the spins carry is left out, and so is their scattering of phonons. That scattering would lower the lattice's part, above all where the spins are disordered.", "In r²SCAN the crystal has no gap, or one of under 0.1 eV. Heat that electrons carry, which is most of a good metal's, is left out, and so is their scattering of phonons. In our test, InAs, InSb and black phosphorus, whose calculated gaps are under 0.1 eV, came within 13% of their measured conductivities. Cu, TiC and θ-TaN came within 15% of the lattice's part in published calculations that have that scattering, but W was 4 times as high. Al was about 2 to 3.5 times as high as published even without it. TiN, HfN, TaC and NbC, which were checked for their high values, were 4 to 9 times as high as published lattice parts.", "The strongest bonds set the cubic forces' share, which says little of a loosely held atom.", "The carriers' medians are weighted by the heat that each mode carries, and that of the free path needn't be the product of the other two. These medians follow whichever modes still carry the heat, so more scattering can raise them.", "Branches are counted from the lowest at each wavevector.", "The phonons' mesh has 729 wavevectors, and a listed mode's share of the heat is that of all its equivalent wavevectors together. The modes nearest Γ also stand for the longer waves that the mesh misses, so their shares, and those of the lowest frequencies, depend on the mesh.", "Tunnelling between branches is in the conductivity, and is left out of the shares of the heat and of the medians.", "An element's sites are numbered in the order in which the structure lists them.", "The heat capacity and the diffusivity too are the vibrations' alone.", "The supercells' electrons are smeared by 0.2 eV, which weakens any anomaly that comes from the Fermi surface.", "Wavevectors q are in the reciprocal axes of the conventional cell.", "The values leave out spin–orbit coupling.", "The remaining notes are on the crystal's structure and ground state.", "Without a U, r²SCAN can turn an insulating sulfide or selenide with moments into a metal, as r²SCAN did GaV₄S₈ in our tests, though most such metals had no gap in HSE06 either.", "r²SCAN can give a metal moments that are too large, or that the real one lacks, and can choose the wrong order."], "caution": "Some of these results are doubtful; see the notes after them.", "structure": {"cell": {"a": 7.039, "c": 17.609}, "sites": [["Cu", "6c", 0, 0, 0.3709], ["Cr", "9d", 0.5, 0, 0.5], ["Sn", "3a", 0, 0, 0], ["S", "6c", 0, 0, 0.2415], ["S", "18h", 0.162, 0.838, 0.0904]], "relaxed_in": "r²SCAN", "starting_structure": "a guess, made by putting other elements into another crystal's structure, and relaxing or resizing it with learned potentials"}, "values": {"conductivity_W_per_m_K": 5.7, "conductivity_by_axis_W_per_m_K": {"a": 5.7, "b": 5.7, "c": 5.8}, "isotopically_pure_conductivity_W_per_m_K": 5.8, "conductivity_in_100_nm_grains_W_per_m_K": 2.9, "conductivity_by_axis_within_one_100_nm_grain_W_per_m_K": {"a": 3.0, "b": 3.0, "c": 2.8}, "frequency_below_which_heat_is_carried_in_100_nm_grains_cm-1": {"50%": 61, "90%": 151}, "percent_of_heat_by_the_lowest_three_branches_in_100_nm_grains": 78, "lattice_thermal_diffusivity_mm2_per_s": 2.6, "isochoric_heat_capacity_MJ_per_m3_K": 2.24, "heat_carriers": {"median_free_path_nm": 110, "median_speed_km_per_s": 2.9, "median_lifetime_ps": 31, "percent_of_heat_capacity_that_carries_half_the_heat": 0.34}, "frequency_below_which_heat_is_carried_cm-1": {"50%": 41, "90%": 98}, "percent_of_heat_by_frequency_cm-1": {"0 to 20": 15, "20 to 40": 34, "40 to 60": 23, "60 to 80": 14, "80 to 100": 5, "100 to 120": 2, "120 to 140": 1, "140 to 160": 2, "over 160": 4}, "percent_of_heat_by_branch": {"1": 29, "2": 39, "3": 22, "4": 1, "5": 1, "6": 1, "7 to 42": 8}, "modes_that_carry_the_most_heat": [{"branch": 3, "at": "q = (1/9, 0, 0)", "equivalent_wavevectors": 6, "frequency_cm-1": 35, "speed_km_per_s": 5.6, "lifetime_ps": 56, "percent_of_heat": 7.4}, {"branch": 2, "at": "q = (1/9, 0, 0)", "equivalent_wavevectors": 6, "frequency_cm-1": 18, "speed_km_per_s": 3.0, "lifetime_ps": 170, "percent_of_heat": 6.4}, {"branch": 1, "at": "q = (1/9, 0, 0)", "equivalent_wavevectors": 6, "frequency_cm-1": 18, "speed_km_per_s": 3.0, "lifetime_ps": 120, "percent_of_heat": 4.7}, {"branch": 2, "at": "q = (0, 1/9, 1/3)", "equivalent_wavevectors": 6, "frequency_cm-1": 28, "speed_km_per_s": 3.1, "lifetime_ps": 110, "percent_of_heat": 4.2}, {"branch": 2, "at": "q = (1/9, 0, 1/3)", "equivalent_wavevectors": 6, "frequency_cm-1": 28, "speed_km_per_s": 3.2, "lifetime_ps": 100, "percent_of_heat": 4.0}, {"branch": 3, "at": "q = (1/9, 0, 1/3)", "equivalent_wavevectors": 6, "frequency_cm-1": 51, "speed_km_per_s": 5.6, "lifetime_ps": 21, "percent_of_heat": 2.6}, {"branch": 1, "at": "q = (0, 1/9, 1/3)", "equivalent_wavevectors": 6, "frequency_cm-1": 27, "speed_km_per_s": 3.0, "lifetime_ps": 71, "percent_of_heat": 2.5}, {"branch": 3, "at": "q = (0, 1/9, 1/3)", "equivalent_wavevectors": 6, "frequency_cm-1": 50, "speed_km_per_s": 5.5, "lifetime_ps": 21, "percent_of_heat": 2.5}], "heat_capacity_weighted_anharmonic_linewidth_percent_of_frequency": 2.5, "cubic_forces_at_classical_thermal_displacements_percent_of_harmonic": 25, "four_phonon_percent_of_heat_carrying_phonons_scattering": 12, "tunnelling_percent_of_conductivity": 4}, "ground_state": {"method": "r²SCAN", "program": "dft", "energy_above_hull_meV_per_atom": 6, "magnetic_order": "antiferromagnetic"}, "notes_on_the_results": {"notes": ["Its phonons live so long that scattering by electrons, which is left out, may well dominate. So the conductivity may be several times too high, and fall too fast with temperature.", "The conductivity would be 13% higher without four-phonon scattering, and unchanged in the relaxation-time approximation.", "Our own correction for the longest sound waves, which phono3py's mesh samples poorly, gives 17% of the conductivity.", "The grains' walls are taken to scatter every phonon. The conductivity in grains includes 0.25 W/(m K) of tunnelling, which was calculated again with the walls' scattering added to the modes' widths. The values by axis within one grain include tunnelling.", "Tunnelling isn't calculated again for the mean values without four-phonon scattering and with one isotope of each element, but is held at 0.25 W/(m K).", "By the fitted force constants, the lowest optical mode at Γ is 96 cm⁻¹, moving the atoms mostly perpendicular to c, with 56% of its kinetic energy on Sn, 22% on Cr and 21% on S (12% on S2); and the lowest mode of the waves that double the cell, at q = (1/2, 0, 1/2), is 64 cm⁻¹, moving the atoms mostly perpendicular to c, with 50% of its kinetic energy on Sn, 27% on S (23% on S2), 13% on Cu and 11% on Cr. A mode can be low because its atoms are heavy, so these shares needn't show which atom is held most loosely.", "A separate calculation of its harmonic spectrum, by frozen waves, found no imaginary mode at its own wavevectors.", "The remaining notes are on the crystal's structure and ground state.", "The ground state's Fermi level lies about 0.3 eV below a gap of about 0.7 eV, with 2 holes between them for every 28 atoms."]}, "run_times": {"this_property": ["Drawing of randomly displaced supercells: 2 s on 4 vCPUs (Intel Xeon).", "r²SCAN single point, 50 runs (spin-polarised): from 40 s (84 atoms, 2×2×2 k-mesh) to 4.4 min (140 atoms, 16 k-points) on 16 vCPUs, summing to 1.8 h.", "phono3py and FourPhonon, phonon Boltzmann transport with three-phonon scattering and randomly sampled four-phonon processes, after a fit of force constants to given forces (14 atoms, 729 three-phonon q-points): 4.7 min on 16 vCPUs (AMD EPYC).", "Together these used 30 vCPU-hours."]}}